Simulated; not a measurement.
{"formula": "Sr2MnNbO6", "space_group": "I4/m", "property": "phonon spectrum", "method": {"name": "harmonic phonons by finite displacements in r²SCAN+U", "program": "Our DFT code for the forces and phonopy 4.13 for the interpolation, with our own scripts for the force constants and sums", "known_error": "In our tests of r²SCAN, 11 of 136 crystals with a measured structure had an imaginary mode, and in 7 crystals whose lowest mode was at 20i to 73i cm⁻¹, VASP's lay within 9 cm⁻¹ of it."}, "notes": ["The force constants are from frozen waves at 6 distinct wavevectors, on a superlattice that is at least 11 Å across.", "Its magnetic state has less symmetry than its space group, as has any distortion that comes with it, which can split modes, and where it makes two kinds of one named point, the softer is listed.", "The LO–TO splitting is from Born charges and ε∞ found by perturbation theory in our DFT code with PBEsol+U, on the crystal as relaxed in PBEsol+U, with a U of 3.9 eV on Mn, so the longitudinal modes and the highest frequency are less sure than the rest.", "The zone's boundary is listed only where a wave doubles the cell.", "The dispersion's lines are in the reciprocal axes of the conventional cell, and run from Γ up to the wave that doubles the primitive cell. A point with * is interpolated, which is least sure for the lowest branches, and can make a real mode imaginary. At ζ = 0 the longitudinal modes have their shift for that direction. The moments make some equivalent directions unlike. Each line is only one of those, and its indices don't say which.", "A negative frequency is an imaginary one.", "Wavevectors q are in the reciprocal axes of the conventional cell.", "The remaining notes are on the crystal's structure and ground state.", "In our tests on oxides, the gap in r²SCAN with a U missed measured ones by 0.5 eV on average, and was about as often too wide as too narrow.", "r²SCAN+U can choose the wrong magnetic order, or give one to a crystal that really has none."], "caution": "Some of these results are doubtful; see the notes after them.", "structure": {"cell": {"a": 5.675, "c": 7.766}, "sites": [["Sr", "4d", 0, 0.5, 0.25], ["Mn", "2a", 0, 0, 0], ["Nb", "2b", 0, 0, 0.5], ["O", "4e", 0, 0, 0.243], ["O", "8h", 0.223, 0.2899, 0]], "relaxed_in": "r²SCAN+U (U = 1.7 eV on Mn)", "starting_structure": "a calculated one from the Materials Project"}, "values": {"has_imaginary_modes": true, "most_imaginary_frequency_cm-1": -285, "most_imaginary_at": "q = (1/2, 0, 1/2)", "highest_frequency_cm-1": 830, "optical_frequencies_at_gamma_cm-1": [-53, -50, 134, 134, 135, 135, 150, 159, 161, 226, 226, 263, 270, 282, 283, 333, 334, 367, 386, 422, 422, 423, 555, 555, 586, 604, 823], "frequencies_at_zone_boundary_cm-1": {"q = (1/2, 0, 1/2)": [-285, 91, 93, 97, 103, 114, 118, 168, 169, 180, 193, 205, 229, 244, 271, 278, 282, 304, 333, 345, 380, 383, 391, 441, 451, 580, 586, 605, 752, 813], "q = (1/2, 1/2, 0)": [-39, 90, 98, 107, 110, 131, 133, 155, 156, 185, 219, 231, 255, 258, 282, 285, 295, 296, 333, 353, 385, 415, 439, 450, 544, 559, 560, 576, 708, 807], "q = (0, 0, 1)": [81, 81, 98, 98, 102, 112, 163, 163, 170, 206, 211, 212, 262, 264, 276, 277, 289, 290, 339, 340, 375, 396, 396, 456, 473, 546, 546, 567, 756, 804]}, "dispersion_cm-1": {"(ζ, 0, 0)": {"ζ = 0": [-53, -50, 0, 0, 0, 134, 134, 135, 150, 155, 159, 161, 226, 256, 263, 270, 282, 323, 333, 367, 386, 420, 422, 422, 423, 555, 586, 604, 713, 823], "ζ = 1/2*": [-218, 79, 86, 97, 107, 122, 127, 153, 167, 172, 181, 204, 215, 242, 269, 287, 294, 298, 328, 355, 366, 392, 392, 445, 456, 577, 603, 612, 755, 826], "ζ = 1": [81, 81, 98, 98, 102, 112, 163, 163, 170, 206, 211, 212, 262, 264, 276, 277, 289, 290, 339, 340, 375, 396, 396, 456, 473, 546, 546, 567, 756, 804]}, "(ζ, ζ, 0)": {"ζ = 0": [-53, -50, 0, 0, 0, 134, 134, 135, 150, 158, 159, 161, 226, 253, 263, 270, 283, 322, 333, 367, 386, 422, 422, 423, 425, 555, 586, 604, 703, 823], "ζ = 1/4*": [-48, 72, 77, 104, 111, 123, 129, 140, 157, 159, 174, 210, 229, 251, 271, 282, 290, 293, 334, 362, 362, 411, 422, 436, 456, 541, 582, 611, 732, 826], "ζ = 1/2": [-36, 90, 98, 107, 110, 131, 133, 155, 156, 186, 219, 230, 256, 258, 281, 287, 295, 297, 334, 353, 385, 415, 439, 450, 544, 559, 561, 576, 707, 806]}, "(0, 0, ζ)": {"ζ = 0": [-53, -50, 0, 0, 0, 134, 134, 135, 135, 150, 161, 170, 226, 226, 270, 281, 283, 333, 334, 367, 381, 421, 422, 422, 423, 555, 555, 604, 755, 823], "ζ = 1/2*": [47, 69, 98, 102, 111, 124, 125, 126, 149, 151, 174, 219, 238, 240, 279, 282, 283, 310, 320, 334, 336, 413, 415, 437, 446, 521, 526, 599, 764, 811], "ζ = 1": [81, 81, 98, 98, 102, 112, 163, 163, 170, 206, 211, 212, 262, 264, 276, 277, 289, 290, 339, 340, 375, 396, 396, 456, 473, 546, 546, 567, 756, 804]}}, "density_of_states": {"bin_width_cm-1": 50, "percent_of_modes": [1, 9, 14, 10, 10, 11, 9, 8, 7, 3, 2, 6, 3, 0, 2, 2, 3], "percent_imaginary": 2.2}, "mean_frequency_cm-1": null, "zero_point_energy_meV_per_atom": null, "vibrational_entropy_J_per_K_mol_atoms": null, "isochoric_heat_capacity_J_per_K_mol_atoms": null}, "ground_state": {"method": "r²SCAN+U", "program": "our DFT code", "energy_above_hull_meV_per_atom": 9, "magnetic_order": "antiferromagnetic"}, "notes_on_the_results": {"notes": ["There are imaginary modes at 5 of the 6 wavevectors that were calculated. The lowest calculated mode is 285i cm⁻¹ at q = (1/2, 0, 1/2). It has 99% of its kinetic energy on O, and moves the atoms mostly perpendicular to c. O moves furthest. So the crystal, as calculated, would distort at 0 K.", "The optical frequencies at Γ are without the shift of the longitudinal modes, which takes none above the highest.", "The sums over the modes don't count as values, since they need every mode to be real. With every imaginary mode, which is 2.2% of all, taken as a real one of the same size, the sums over the zone give a mean frequency of 309 cm⁻¹, a zero-point energy of 57.5 meV per atom, and at 298 K an entropy of 23.0 and a heat capacity of 20.2 J/(K·mol of atoms). The lowest gap in the spectrum runs from 625 to 703 cm⁻¹.", "The forces are those of its calculated antiferromagnetic order at 0 K.", "The remaining notes are on the crystal's structure and ground state.", "The crystal lies 9 meV per atom above another structure of this formula, one from the Materials Project in space group P2_1/m."]}, "run_times": {"this_property": ["Our DFT code, r²SCAN+U single point, 91 runs (spin-polarised): from 34 s (20 atoms, 240 k-points) to 8.8 min (40 atoms, 120 k-points) on 16 vCPUs, summing to 3.6 h.", "Our DFT code, PBEsol+U single point, 4 runs (20 atoms, spin-polarised): from 12 s (24 k-points, light settings) to 21 s (32 k-points) on 4 vCPUs (Intel Xeon), summing to 68 s.", "Our DFT code, PBEsol+U single point, 2 runs (20 atoms, spin-polarised): 6 s (150 k-points) and 34 s (192 k-points) on 16 vCPUs.", "Our DFT code, PBEsol+U search for the lowest filling of the orbitals, 2 runs (20 atoms, 16 k-points, spin-polarised, light settings): 11 to 15 s each on 4 vCPUs (Intel Xeon).", "Our DFT code, PBEsol+U relaxation (20 atoms, 72 k-points, spin-polarised, 12 steps): 38 s on 16 vCPUs (Intel Xeon).", "Our DFT code, PBEsol+U single point with band energies, 3 runs (20 atoms, 150 k-points, spin-polarised): from 7 s (bands at 10 k-points) to 30 s (bands at 162 k-points) on 16 vCPUs, summing to 46 s.", "Our DFT code, PBEsol+U DFPT permittivity and Born charges with their ground state (20 atoms, 96 k-points, further k-points of its own for the field's response, spin-polarised): 58 s on 16 vCPUs (Intel Xeon).", "phonopy, phonon spectrum and thermal properties from given force constants (10 atoms): 8 s on 4 vCPUs (AMD EPYC).", "phonopy, phonon density of states from given force constants (10 atoms): 5 s on 4 vCPUs (AMD EPYC).", "phonopy, phonon dispersion from given force constants (10 atoms): 3 s on 4 vCPUs (AMD EPYC).", "Together these used 59 vCPU-hours."]}}